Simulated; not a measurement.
{"series": "Ions by the loss of I from MI(CO), in the gas", "what_changes": "the central atom, M", "about": "These values are gathered from the members' own records, and the series may have further members that aren't given here. A pair of members is compared in the methods that have both. The methods disagree on it if two put it in opposite orders, each by more than any stated margin, and it's otherwise too close to tell if one is within that margin. Signs are counted likewise. A percentage is null where the mean size is within the margin. Agreement between methods doesn't show that they're right.", "quantities": [{"quantity": "the threshold at 0 K of dissociative attachment, with the electron on what is lost, in eV", "methods_and_checks": ["A threshold is the least energy that an electron has to bring for the parts at rest, with no barrier or resonance calculated, and a negative one means that the step gives out energy. Single points in PySCF, in a triple-zeta basis with diffuse functions (quadruple zeta for CCSD(T)), on ωB97X-D3(BJ) structures, with a shared spin–orbit shift and, unless the value is vertical, zero-point energy. A member may never have been made. Each ion has the lowest form that any start reached. Other isomers weren't searched for, and may lie lower. Thresholds of attachment aren't checked against measurements."], "members": [{"member": "e⁻ + MnI(CO) → Mn(CO) + I⁻", "note": "Mn(CO) has its CO only loosely held, 4.1 Å from Mn at the nearest, with no true bond. In the reference determinant of CCSD(T), MnI(CO) is a mixture of spins (⟨S²⟩ is 6.60, against 6.00 for a pure quintet), which makes CCSD(T) and B2GP-PLYP-D3(BJ) less sure.", "ωB97M-V": -0.32, "PBE0-D3(BJ)": 0.3, "r²SCAN-D4": 0.77, "B2GP-PLYP-D3(BJ)": -0.42, "CCSD(T)": -0.39}, {"member": "e⁻ + FeI(CO) → Fe(CO) + I⁻", "note": "The methods disagree on the spin of Fe(CO): in CCSD(T) the triplet, at the anion's structure, is 0.06 eV below the relaxed quintet that is given, in electronic energy. The methods disagree on the spin of Fe(CO): the triplet is lower in ωB97M-V, by up to 0.18 eV. The relaxed Fe(CO) is taken as the quintet in every method.", "ωB97M-V": 0.81, "PBE0-D3(BJ)": 0.72, "r²SCAN-D4": 0.64, "B2GP-PLYP-D3(BJ)": 0.86, "CCSD(T)": 0.77}, {"member": "e⁻ + RuI(CO) → Ru(CO) + I⁻", "note": "The methods disagree on the spin of RuI(CO): the doublet is lower in B2GP-PLYP-D3(BJ), by up to 0.02 eV. The relaxed RuI(CO) is taken as the quartet in every method.", "ωB97M-V": -0.54, "PBE0-D3(BJ)": -0.45, "r²SCAN-D4": -0.53, "B2GP-PLYP-D3(BJ)": -0.52, "CCSD(T)": -0.43}, {"member": "e⁻ + CoI(CO) → Co(CO) + I⁻", "note": "In ωB97M-V, Co(CO) is a mixture of spins (⟨S²⟩ is 0.99, against 0.75 for a pure doublet), and no energy is corrected for that.", "ωB97M-V": 0.55, "PBE0-D3(BJ)": 0.63, "r²SCAN-D4": 0.46, "B2GP-PLYP-D3(BJ)": 0.82, "CCSD(T)": 0.47}, {"member": "e⁻ + IrI(CO) → Ir(CO) + I⁻", "note": "The methods disagree on the spin of IrI(CO): the singlet is lower in B2GP-PLYP-D3(BJ), by up to 0.19 eV. The relaxed IrI(CO) is taken as the triplet in every method.", "ωB97M-V": -0.59, "PBE0-D3(BJ)": -0.52, "r²SCAN-D4": -0.56, "B2GP-PLYP-D3(BJ)": -0.69, "CCSD(T)": -0.76}], "agreement": {"margin": 0.05, "all methods": {"on_each_member's_sign": {"agree": 4, "disagree": 1}, "on_each_pair's_order": {"agree": 5, "disagree": 2, "too_close_to_tell": 3}}, "PBE0-D3(BJ) against ωB97M-V": {"on_each_member's_sign": {"agree": 4, "disagree": 1}, "on_each_pair's_order": {"agree": 9, "disagree": 0, "too_close_to_tell": 1}, "mean_difference": 0.154, "mean_absolute_difference_as_percent_of_the_mean_size": 33.8, "mean_absolute_difference_in_changes_between_members_as_percent_of_their_mean_size": 37.0}, "r²SCAN-D4 against ωB97M-V": {"on_each_member's_sign": {"agree": 4, "disagree": 1}, "on_each_pair's_order": {"agree": 7, "disagree": 2, "too_close_to_tell": 1}, "mean_difference": 0.174, "mean_absolute_difference_as_percent_of_the_mean_size": 49.5, "mean_absolute_difference_in_changes_between_members_as_percent_of_their_mean_size": 67.9}, "B2GP-PLYP-D3(BJ) against ωB97M-V": {"on_each_member's_sign": {"agree": 5, "disagree": 0}, "on_each_pair's_order": {"agree": 8, "disagree": 0, "too_close_to_tell": 2}, "mean_difference": 0.028, "mean_absolute_difference_as_percent_of_the_mean_size": 19.2, "mean_absolute_difference_in_changes_between_members_as_percent_of_their_mean_size": 22.9}, "CCSD(T) against ωB97M-V": {"on_each_member's_sign": {"agree": 5, "disagree": 0}, "on_each_pair's_order": {"agree": 8, "disagree": 0, "too_close_to_tell": 2}, "mean_difference": -0.05, "mean_absolute_difference_as_percent_of_the_mean_size": 16.7, "mean_absolute_difference_in_changes_between_members_as_percent_of_their_mean_size": 15.4}}}, {"quantity": "the threshold at 0 K of dissociative ionisation, in eV", "methods_and_checks": ["A threshold is the least energy that an electron has to bring for the parts at rest, with no barrier or resonance calculated, and a negative one means that the step gives out energy. Single points in PySCF, in a triple-zeta basis with diffuse functions (quadruple zeta for CCSD(T)), on ωB97X-D3(BJ) structures, with a shared spin–orbit shift and, unless the value is vertical, zero-point energy. A member may never have been made. Each ion has the lowest form that any start reached. Other isomers weren't searched for, and may lie lower. The check that follows covers only the members that are marked as within it. On 16 measured thresholds of dissociative ionisation (of halomethanes, three hydrides and three carbonyls), ωB97M-V is off by a mean of 0.25 eV (2.1%), which passes the limit of 3% that was set beforehand, as do its trends."], "members": [{"member": "e⁻ + MnI(CO) → Mn(CO)⁺ + I + 2 e⁻", "note": "In the reference determinant of CCSD(T), MnI(CO) is a mixture of spins (⟨S²⟩ is 6.60, against 6.00 for a pure quintet), which makes CCSD(T) and B2GP-PLYP-D3(BJ) less sure.", "ωB97M-V": 9.72, "PBE0-D3(BJ)": 9.87, "r²SCAN-D4": 10.18, "B2GP-PLYP-D3(BJ)": 9.33, "CCSD(T)": 9.48}, {"member": "e⁻ + FeI(CO) → Fe(CO)⁺ + I + 2 e⁻", "note": "ωB97M-V is 0.38 eV from CCSD(T) for this value, so the main value is unsure.", "ωB97M-V": 10.03, "PBE0-D3(BJ)": 10.39, "r²SCAN-D4": 10.7, "B2GP-PLYP-D3(BJ)": 10.38, "CCSD(T)": 10.41}, {"member": "e⁻ + RuI(CO) → Ru(CO)⁺ + I + 2 e⁻", "note": "The methods disagree on the spin of RuI(CO): the doublet is lower in B2GP-PLYP-D3(BJ), by up to 0.02 eV. The relaxed RuI(CO) is taken as the quartet in every method.", "ωB97M-V": 9.78, "PBE0-D3(BJ)": 10.1, "r²SCAN-D4": 10.27, "B2GP-PLYP-D3(BJ)": 10.08, "CCSD(T)": 10.04}, {"member": "e⁻ + CoI(CO) → Co(CO)⁺ + I + 2 e⁻", "ωB97M-V": 10.08, "PBE0-D3(BJ)": 10.38, "r²SCAN-D4": 10.74, "B2GP-PLYP-D3(BJ)": 10.38, "CCSD(T)": 10.35}, {"member": "e⁻ + IrI(CO) → Ir(CO)⁺ + I + 2 e⁻", "note": "The methods disagree on the spin of IrI(CO): the singlet is lower in B2GP-PLYP-D3(BJ), by up to 0.19 eV. The relaxed IrI(CO) is taken as the triplet in every method.", "ωB97M-V": 10.74, "PBE0-D3(BJ)": 11.01, "r²SCAN-D4": 11.18, "B2GP-PLYP-D3(BJ)": 10.98, "CCSD(T)": 10.86}], "agreement": {"margin": 0.05, "all methods": {"on_each_member's_sign": {"agree": 5, "disagree": 0}, "on_each_pair's_order": {"agree": 9, "disagree": 0, "too_close_to_tell": 1}}, "PBE0-D3(BJ) against ωB97M-V": {"on_each_member's_sign": {"agree": 5, "disagree": 0}, "on_each_pair's_order": {"agree": 9, "disagree": 0, "too_close_to_tell": 1}, "mean_difference": 0.28, "mean_absolute_difference_as_percent_of_the_mean_size": 2.8, "mean_absolute_difference_in_changes_between_members_as_percent_of_their_mean_size": 20.1}, "r²SCAN-D4 against ωB97M-V": {"on_each_member's_sign": {"agree": 5, "disagree": 0}, "on_each_pair's_order": {"agree": 9, "disagree": 0, "too_close_to_tell": 1}, "mean_difference": 0.544, "mean_absolute_difference_as_percent_of_the_mean_size": 5.4, "mean_absolute_difference_in_changes_between_members_as_percent_of_their_mean_size": 28.2}, "B2GP-PLYP-D3(BJ) against ωB97M-V": {"on_each_member's_sign": {"agree": 5, "disagree": 0}, "on_each_pair's_order": {"agree": 9, "disagree": 0, "too_close_to_tell": 1}, "mean_difference": 0.16, "mean_absolute_difference_as_percent_of_the_mean_size": 3.1, "mean_absolute_difference_in_changes_between_members_as_percent_of_their_mean_size": 65.8}, "CCSD(T) against ωB97M-V": {"on_each_member's_sign": {"agree": 5, "disagree": 0}, "on_each_pair's_order": {"agree": 9, "disagree": 0, "too_close_to_tell": 1}, "mean_difference": 0.158, "mean_absolute_difference_as_percent_of_the_mean_size": 2.5, "mean_absolute_difference_in_changes_between_members_as_percent_of_their_mean_size": 59.4}}}, {"quantity": "the threshold at 0 K of dissociative attachment, with the electron on what remains, in eV", "methods_and_checks": ["A threshold is the least energy that an electron has to bring for the parts at rest, with no barrier or resonance calculated, and a negative one means that the step gives out energy. Single points in PySCF, in a triple-zeta basis with diffuse functions (quadruple zeta for CCSD(T)), on ωB97X-D3(BJ) structures, with a shared spin–orbit shift and, unless the value is vertical, zero-point energy. A member may never have been made. Each ion has the lowest form that any start reached. Other isomers weren't searched for, and may lie lower. Thresholds of attachment aren't checked against measurements."], "members": [{"member": "e⁻ + MnI(CO) → Mn(CO)⁻ (rearranged) + I", "note": "Mn(CO)⁻ has 1 new Mn–C contact at a bonding distance (2.06 Å). So this value isn't comparable with an intact ion's. In the reference determinant of CCSD(T), MnI(CO) is a mixture of spins (⟨S²⟩ is 6.60, against 6.00 for a pure quintet), which makes CCSD(T) and B2GP-PLYP-D3(BJ) less sure. In ωB97M-V, Mn(CO)⁻ is a mixture of spins (⟨S²⟩ is 6.78, against 6.00 for a pure quintet), and no energy is corrected for that.", "ωB97M-V": 2.45, "PBE0-D3(BJ)": 2.71, "r²SCAN-D4": 2.8, "B2GP-PLYP-D3(BJ)": 2.48, "CCSD(T)": 2.41}, {"member": "e⁻ + FeI(CO) → Fe(CO)⁻ + I", "note": "In ωB97M-V, Fe(CO)⁻ is a mixture of spins (⟨S²⟩ is 4.17, against 3.75 for a pure quartet), and no energy is corrected for that.", "ωB97M-V": 2.76, "PBE0-D3(BJ)": 2.85, "r²SCAN-D4": 2.75, "B2GP-PLYP-D3(BJ)": 3.05, "CCSD(T)": 2.51}, {"member": "e⁻ + RuI(CO) → Ru(CO)⁻ + I", "note": "The methods disagree on the spin of RuI(CO): the doublet is lower in B2GP-PLYP-D3(BJ), by up to 0.02 eV. The relaxed RuI(CO) is taken as the quartet in every method. The spin–orbit shift, which is only rough for a transition metal's ions, is 0.31 eV for this value. Its own record has more doubts.", "ωB97M-V": 1.47, "PBE0-D3(BJ)": 1.48, "r²SCAN-D4": 1.28, "B2GP-PLYP-D3(BJ)": 1.32, "CCSD(T)": 1.17}, {"member": "e⁻ + CoI(CO) → Co(CO)⁻ + I", "note": "ωB97M-V is 0.42 eV from CCSD(T) for this value, so the main value is unsure. In ωB97M-V, Co(CO)⁻ is a mixture of spins (⟨S²⟩ is 2.25, against 2.00 for a pure triplet), and no energy is corrected for that.", "ωB97M-V": 2.86, "PBE0-D3(BJ)": 2.79, "r²SCAN-D4": 2.47, "B2GP-PLYP-D3(BJ)": 2.93, "CCSD(T)": 2.44}, {"member": "e⁻ + IrI(CO) → Ir(CO)⁻ + I", "note": "The methods disagree on the spin of IrI(CO): the singlet is lower in B2GP-PLYP-D3(BJ), by up to 0.19 eV. The relaxed IrI(CO) is taken as the triplet in every method. ωB97M-V is 0.69 eV from CCSD(T) for this value, so the main value is unsure.", "ωB97M-V": 1.44, "PBE0-D3(BJ)": 1.26, "r²SCAN-D4": 1.17, "B2GP-PLYP-D3(BJ)": 0.74, "CCSD(T)": 0.75}], "agreement": {"margin": 0.05, "all methods": {"on_each_member's_sign": {"agree": 5, "disagree": 0}, "on_each_pair's_order": {"agree": 6, "disagree": 2, "too_close_to_tell": 2}}, "PBE0-D3(BJ) against ωB97M-V": {"on_each_member's_sign": {"agree": 5, "disagree": 0}, "on_each_pair's_order": {"agree": 8, "disagree": 1, "too_close_to_tell": 1}, "mean_difference": 0.022, "mean_absolute_difference_as_percent_of_the_mean_size": 5.6, "mean_absolute_difference_in_changes_between_members_as_percent_of_their_mean_size": 25.2}, "r²SCAN-D4 against ωB97M-V": {"on_each_member's_sign": {"agree": 5, "disagree": 0}, "on_each_pair's_order": {"agree": 6, "disagree": 2, "too_close_to_tell": 2}, "mean_difference": -0.102, "mean_absolute_difference_as_percent_of_the_mean_size": 11.0, "mean_absolute_difference_in_changes_between_members_as_percent_of_their_mean_size": 42.1}, "B2GP-PLYP-D3(BJ) against ωB97M-V": {"on_each_member's_sign": {"agree": 5, "disagree": 0}, "on_each_pair's_order": {"agree": 8, "disagree": 1, "too_close_to_tell": 1}, "mean_difference": -0.092, "mean_absolute_difference_as_percent_of_the_mean_size": 11.3, "mean_absolute_difference_in_changes_between_members_as_percent_of_their_mean_size": 53.3}, "CCSD(T) against ωB97M-V": {"on_each_member's_sign": {"agree": 5, "disagree": 0}, "on_each_pair's_order": {"agree": 7, "disagree": 1, "too_close_to_tell": 2}, "mean_difference": -0.34, "mean_absolute_difference_as_percent_of_the_mean_size": 15.5, "mean_absolute_difference_in_changes_between_members_as_percent_of_their_mean_size": 35.6}}}]}